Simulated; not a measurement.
{"formula": "HfTiW4", "space_group": "F-43m", "property": "plasma frequency and Fermi velocity", "method": {"name": "r²SCAN", "program": "The DFT code and BoltzTraP2 26.3.1", "known_error": "In our tests on 28 metals, its plasma frequencies missed the measured ones by 13% in the median and were mostly too high, most of all in the magnets Fe and FeSn, at 1.7 and 2.6 times the measured."}, "notes": ["BoltzTraP2 interpolated the bands from 73 irreducible k-points. The sums over the Fermi surface are at 300 K, without spin–orbit coupling. The plasma frequency is Drude's, unscreened. All electrons are taken to have one mean free path λ, which isn't calculated. Correlations that make electrons heavier are left out."], "structure": {"cell": {"a": 7.516}, "sites": [["Hf", "4a", 0, 0, 0], ["Ti", "4c", 0.25, 0.25, 0.25], ["W", "16e", 0.6249, 0.6249, 0.6249]], "relaxed_in": "r²SCAN", "starting_structure": "a calculated one from the Materials Project"}, "values": {"plasma_frequency_eV": 4.7, "rms_fermi_velocity_1e5_m_per_s": 6.55, "resistivity_times_mean_free_path_1e-16_ohm_m2": 15.9}, "ground_state": {"method": "r²SCAN", "program": "dft", "energy_above_hull_meV_per_atom": 61, "magnetic_order": "none"}, "notes_on_the_results": {"notes": ["On their own k-mesh, these sums have 0.35 states per eV and atom at the Fermi level."]}, "run_times": {"this_property": ["r²SCAN single point with band energies, 3 runs (6 atoms, 432 k-points): from 8 s (bands at 35 k-points) to 31 s (bands at 320 k-points) on 4 vCPUs (AMD EPYC), summing to 49 s.", "BoltzTraP2, band interpolation and Boltzmann transport, 2 runs (6 atoms, 8 bands): 14 s (73 irreducible k-points) and 17 s (35 irreducible k-points) on 4 vCPUs (AMD EPYC).", "Together these used 5.3 vCPU-minutes."]}}